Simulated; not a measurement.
{"formula": "SrSn3S4", "space_group": "Pm", "property": "band gap under pressure", "method": {"name": "r²SCAN+rVV10, from cells of slightly less and more volume with the shape and atoms relaxed, at 0 K", "program": "dft", "known_error": "In our tests of r²SCAN on nine mostly stiff crystals without moments, the gap's dE/d ln V was on average 1.0 eV from the measured one and its dE/dP 7 meV per GPa, though a soft crystal's error per GPa can be many times that."}, "notes": ["The slopes leave out spin–orbit coupling, which can change them.", "The remaining notes are on the crystal's structure and ground state.", "The gap in r²SCAN+rVV10 is typically 20 to 30% too narrow, by our tests."], "caution": "Some of these results are doubtful; see the notes after them.", "values": {"gap_slope_with_pressure_meV_per_GPa": -6.1, "gap_slope_with_log_volume_eV": 0.25, "least_direct_gap_slope_with_log_volume_eV": 0.46, "hydrostatic_bulk_modulus_GPa": 40.9}, "structure": {"cell": {"a": 6.173, "b": 4.136, "c": 8.288, "beta": 111.85}, "sites": [["Sr", "1a", 0, 0, 0], ["Sn", "1a", 0.4465, 0, 0.5066], ["Sn", "1b", 0.4094, 0.5, -0.0634], ["Sn", "1b", 0.8704, 0.5, 0.4354], ["S", "1a", 0.116, 0, 0.6371], ["S", "1a", 0.6066, 0, 0.1368], ["S", "1b", 0.1704, 0.5, 0.2889], ["S", "1b", 0.6764, 0.5, 0.776]], "relaxed_in": "r²SCAN+rVV10", "starting_structure": "a calculated one from the Alexandria database"}, "ground_state": {"method": "r²SCAN+rVV10", "program": "dft", "energy_above_hull_meV_per_atom": 39, "band_gap_eV": 1.3, "band_gap_with_spin_orbit_eV": 1.22, "magnetic_order": "none"}, "notes_on_the_results": {"notes": ["With 2% less and more volume (steps of 0.02 in ln V), and the shape and atoms relaxed, the pressure changes by +0.87 and −0.77 GPa, which is a bulk modulus of 40.9 GPa. Each 1% of volume changes a by 0.51%, b by 0.17% and c by 0.29%, and the angles too.", "The r²SCAN+rVV10 gap changes by −3 meV when squeezed and by +7 meV when stretched, so dE/d ln V is 0.25 eV and dE/dP is −6.1 meV per GPa. The two sides differ, so that slope is rough.", "The least direct gap changes by −8 meV when squeezed and by +10 meV when stretched, so its dE/d ln V is 0.46 eV and its dE/dP is −11.3 meV per GPa.", "A slope of under 1 eV in the volume is within the method's error, so even its sign is unsure.", "The remaining notes are on the crystal's structure and ground state.", "The crystal's relaxation moved far from the starting structure.", "Another structure of this formula, one from OQMD in space group Pm too but with its atoms arranged differently, lies 6 meV per atom below the crystal."]}, "run_times": {"this_property": ["r²SCAN+rVV10 relaxation in a fixed cell, 7 runs (8 atoms, 210 k-points): from 13 s (4 steps) to 25 s (6 steps) on 16 vCPUs (AMD EPYC), summing to 2.3 min.", "r²SCAN+rVV10 single point with band energies, 3 runs (8 atoms, 50 k-points): from 12 s to 15 s (both of those: bands at 55 k-points) on 4 vCPUs (AMD EPYC), summing to 39 s.", "Together these used 39 vCPU-minutes."]}}